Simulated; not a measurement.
{"formula": "LaNi2Sn2", "space_group": "P2_1/m", "property": "relaxed structure and formation energy", "method": {"name": "r²SCAN", "program": "dft", "known_error": "On alloys and other crystals with few anions or none in our tests, it missed measured formation enthalpies by 0.05 eV per atom and volumes by 1.5% on average. Its competing phases and elements may have used any of our builds. Put on one zero, their energies agreed within 0.13 meV per atom in nine of ten, but about one magnetic run in fifty ended in another state."}, "notes": ["A learned potential took the relaxation's first steps, and DFT finished it. No distortion of lower symmetry was looked for, except any that an order of spins or orbitals brings, so the crystal may be unstable against one.", "The values with spin–orbit coupling rest on a further run, with no atom moved. All the others leave it out.", "The hull is built from a list of measured and predicted phases of these elements, in the same method. Most of those were relaxed by a learned potential and then loosely by DFT, which in a few left the potential's cell as it was.", "In our tests the cohesive energies of 22 transition metals missed by 0.4 eV per atom on average, and a compound carries its elements' errors in proportion.", "The states at the Fermi level are averaged over about 0.1 eV.", "A label such as Ni1 counts that element's sites, in the structure's order.", "The formation energy is relative to double hcp La, ferromagnetic fcc Ni and grey Sn.", "r²SCAN puts grey tin, the reference for Sn, about 0.1 eV per atom too far below white tin, the metal (against the real difference in Mehl et al., arXiv:2010.07168). So a metal's formation energy can be about 0.1 eV too high for each Sn atom, as our fit to measured intermetallics also finds, with a wide scatter. That changes its energy above the hull only where elemental Sn is a competing phase."], "values": {"formation_energy_eV_per_atom": -0.578, "energy_above_hull_meV_per_atom": 0, "cohesive_energy_eV_per_atom": 4.53, "band_gap_eV": 0.0, "states_at_fermi_level_per_eV_per_atom": 0.61, "unenhanced_sommerfeld_coefficient_mJ_per_K2_per_mol_of_atoms": 1.45, "density_g_per_cm3": 8.08, "volume_Å3_per_atom": 20.3, "magnetic_order": "none", "formation_energy_with_spin_orbit_eV_per_atom": -0.578, "band_gap_with_spin_orbit_eV": 0.0, "states_at_fermi_level_with_spin_orbit_per_eV_per_atom": 0.62, "dimensions_of_bonding": 3, "is_polar": false, "nearest_neighbours_Å": {"Ni–Sn": 2.52, "La–Ni": 3.02}, "neighbours": {"La": "8 Ni at 3.02 to 3.61 Å and 8 Sn at 3.36 to 3.47 Å [1 more Sn at 3.65 Å]", "Ni1": "5 Sn (1 at 2.56, 2 at 2.57 and 2 at 2.60 Å) and 4 La (2 at 3.42 and 2 at 3.46 Å)", "Ni2": "4 Sn (1 at 2.52, 2 at 2.57 and 1 at 2.61 Å), 2 Ni at 2.81 Å and 4 La (1 at 3.02, 2 at 3.30 and 1 at 3.61 Å) [2 more Ni at 3.57 Å]", "Sn1": "5 Ni at 2.52 to 2.61 Å and 4 La (2 at 3.36 and 2 at 3.43 Å) [1 more La at 3.65 Å]", "Sn2": "4 Ni (2 at 2.57 and 2 at 2.60 Å), 4 Sn (2 at 3.16 and 2 at 3.18 Å) and 4 La (2 at 3.45, 1 at 3.46 and 1 at 3.47 Å) [distorted cuboctahedron]"}, "lowest_mixture_of_other_formulas": [{"formula": "LaNiSn2", "space_group": "Cmcm", "share_of_atoms": 0.533, "formation_energy_eV_per_atom": -0.698, "structure_is_from": "the Materials Project"}, {"formula": "LaNi4Sn2", "space_group": "I4/mcm", "share_of_atoms": 0.467, "formation_energy_eV_per_atom": -0.404, "structure_is_from": "the Materials Project"}], "energy_above_that_mixture_meV_per_atom": -17}, "structure": {"cell": {"a": 4.508, "b": 4.454, "c": 10.12, "beta": 92.08}, "sites": [["La", "2e", 0.2331, 0.25, 0.2397], ["Ni", "2e", 0.2624, 0.25, 0.6276], ["Ni", "2e", 0.81, 0.25, 0.0015], ["Sn", "2e", 0.2896, 0.25, 0.8804], ["Sn", "2e", 0.7519, 0.25, 0.5002]], "relaxed_in": "r²SCAN", "before_relaxation": {"source": "a calculated one from the Open Quantum Materials Database", "space_group": "P2_1/m", "cell": {"a": 4.537, "b": 4.479, "c": 10.194, "beta": 91.96}, "sites": [["La", "2e", 0.2318, 0.25, 0.2403], ["Ni", "2e", 0.2585, 0.25, 0.6297], ["Ni", "2e", 0.8066, 0.25, 0.0005], ["Sn", "2e", 0.2889, 0.25, 0.88], ["Sn", "2e", 0.7491, 0.25, 0.5003]]}}, "notes_on_the_results": {"notes": ["Another structure of this formula, one from the Materials Project in space group P4/nmm, lies 4 meV per atom above the crystal, which counts as a tie, and has nearly the same volume.", "The relaxed crystal is itself among the listed phases, one from OQMD.", "No lower state came from starting with parallel or opposed spins."]}, "run_times": {"relaxation_and_ground_state": ["The learned potential PET-OMat, first guess at the structure, which DFT may not use (10 atoms): 11 s on 4 vCPUs (AMD EPYC).", "r²SCAN single point, 4 runs (10 atoms): from 14 s (168 k-points, light settings) to 22 s (160 k-points, light settings) on 4 vCPUs (Intel Xeon), summing to 70 s.", "r²SCAN single point, 9 runs: from 7 s (10 atoms, 168 k-points, spin-polarised, light settings) to 48 s (20 atoms, 80 k-points, spin-polarised, light settings) on 16 vCPUs, summing to 3.3 min.", "r²SCAN relaxation (10 atoms, 196 k-points, 5 steps): 20 s on 16 vCPUs (Intel Xeon).", "r²SCAN single point with band energies (10 atoms, 216 k-points, bands at 298 k-points): 28 s on 16 vCPUs (Intel Xeon).", "r²SCAN single point with density of states (10 atoms, 96 k-points, 768-point k-mesh for the density of states): 13 s on 16 vCPUs (Intel Xeon).", "r²SCAN+SOC single point with density of states (10 atoms, 96 k-points, 768-point k-mesh for the density of states): 79 s on 16 vCPUs (Intel Xeon).", "Together these used 96 vCPU-minutes."]}}